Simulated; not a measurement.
{"material": "amorphous P₀.₉Ca₀.₁O₂.₃₅ on GaN", "family": "amorphous insulators on GaN and silicon carbide", "design": {"channel": "GaN", "host": "P", "guest": "Ca", "share": 0.1, "nitrogen": 0}, "what": "one cell of amorphous P₀.₉Ca₀.₁O₂.₃₅", "formula": "Ca3O78P30", "method": "Quenched from the melt with the learned potential PET-MAD, which also gave the vibrations, and relaxed with its cell in r²SCAN (our DFT code). The gap with vibrations is from one snapshot, so its difference from the gap at rest is noisy. A gap is at Γ. It passes over one filled level for every 20 anions, and up to as many empty ones that are spread over fewer than ten atoms. The optical permittivity is from r²SCAN in VASP.", "check_against_measurements": {"summary": "Barriers for holes were compared with 18 photoemission values from three groups, mostly of simple oxides on GaN. A change of insulator within one group's values was 0.63 eV off, against 1.03 eV for predicting no change, but among the metal oxides alone it was hardly better than predicting no change. Barriers for electrons failed the same check (1.6 eV off, no better than no change), and oxynitrides, the interface's own dipole and the other properties are unchecked.", "properties": {"barrier for holes": {"bar": "missed, with an error in a change of 0.63 eV, where 0.5 was allowed and predicting no change gives 1.03", "least_change_taken_as_resolved": "0.65 eV"}}, "failed": {"barrier for electrons": "an error in a change of 1.63 eV, against a bar of 0.50 and 1.60 for predicting no change"}}, "known_limit": "Against 12 measured cases on GaN and SiC, ten of this method's conduction edges were within about 0.8 eV, as often high as low. MgO's was about 3 eV too low, and that of an oxide of Al and Ti 1.5 eV too high. So a change in the barrier for electrons between insulators was no better than predicting none.", "caveats": ["By our own rule, a cell is partly crystallised if its cations' strongest Bragg peak is over half a perfect crystal's. Glassy ones have 0.15 to 0.4 of it, and some lie between.", "The hybrid's gaps of these glasses can miss those of real films by about 2 eV either way. Silica's is 9.9 eV against a measured 8.9 (Afanas'ev and Stesmans, 2000), and MgO's barriers on GaN are 2.3 eV for holes and 0.1 for electrons, against a measured 1.2 and 2.8 (Supardan and colleagues, 2019)."], "quench_ps": 14.7, "partly_crystallised": false, "density_g_cm3": 2.007, "optical_permittivity_zz": 2.036, "gap_ev": {"r2scan": 4.708, "hse06": 5.871, "dielectric_dependent_pbe0": 9.285, "dielectric_dependent_pbe0_with_vibrations": 8.403}, "cations": {"Ca": {"anions_around": 6.333, "median_bond_angstrom": 2.379}, "P": {"anions_around": 4.0, "median_bond_angstrom": 1.569}}, "largest_force_left_ev_angstrom": 0.056, "structure_from_learned_potential": {"lattice_angstrom": [[12.726, 0.0, 0.0], [0.0, 12.726, 0.0], [0.0, 0.0, 12.726]], "sites_fractional": [["O", 0.4842, 0.7898, 0.256], ["O", 0.1827, 0.2108, 0.7631], ["O", 0.3311, 0.9836, 0.1889], ["O", 0.7421, 0.3509, 0.4025], ["P", 0.6407, 0.6078, 0.0038], ["P", 0.854, 0.3559, 0.1399], ["P", 0.1293, 0.8285, 0.1769], ["P", 0.5704, 0.4845, 0.6004], ["O", 0.4118, 0.4444, 0.0114], ["O", 0.9637, 0.9946, 0.3387], ["O", 0.1436, 0.0802, 0.3686], ["P", 0.3389, 0.2544, 0.4307], ["O", 0.9371, 0.6298, 0.6909], ["O", 0.3675, 0.6995, 0.4816], ["O", 0.0076, 0.5784, 0.2926], ["O", 0.9397, 0.1258, 0.4868], ["P", 0.5536, 0.8787, 0.7952], ["O", 0.2185, 0.0689, 0.042], ["O", 0.3312, 0.4106, 0.7048], ["P", 0.9263, 0.565, 0.1982], ["O", 0.7896, 0.6914, 0.4272], ["P", 0.4528, 0.5028, 0.0999], ["O", 0.5817, 0.719, 0.0093], ["P", 0.6813, 0.5085, 0.7998], ["O", 0.6159, 0.8557, 0.3971], ["O", 0.1793, 0.6019, 0.3865], ["P", 0.0616, 0.638, 0.7107], ["O", 0.3765, 0.5015, 0.3493], ["O", 0.4026, 0.5945, 0.1512], ["O", 0.9971, 0.2484, 0.6683], ["O", 0.5568, 0.4223, 0.378], ["O", 0.7736, 0.7395, 0.6778], ["O", 0.8762, 0.7323, 0.8517], ["P", 0.8799, 0.0492, 0.4266], ["O", 0.6153, 0.5712, 0.8885], ["O", 0.1206, 0.9338, 0.2473], ["O", 0.0765, 0.4704, 0.4427], ["O", 0.0359, 0.0856, 0.1265], ["O", 0.0856, 0.6409, 0.5611], ["P", 0.1365, 0.1926, 0.3214], ["P", 0.0007, 0.2738, 0.9846], ["P", 0.6754, 0.4424, 0.4091], ["O", 0.1956, 0.8796, 0.0781], ["O", 0.5412, 0.6678, 0.4007], ["O", 0.0365, 0.2447, 0.3097], ["O", 0.2387, 0.51, 0.5564], ["O", 0.8382, 0.6411, 0.2359], ["O", 0.753, 0.6185, 0.0277], ["P", 0.4509, 0.4206, 0.315], ["O", 0.7094, 0.5325, 0.3284], ["P", 0.2859, 0.9629, 0.0869], ["P", 0.8411, 0.6817, 0.7522], ["O", 0.7315, 0.8424, 0.0608], ["O", 0.6676, 0.7137, 0.2657], ["O", 0.8087, 0.1101, 0.3342], ["O", 0.1083, 0.8985, 0.447], ["O", 0.6061, 0.9234, 0.7023], ["P", 0.1073, 0.2594, 0.6927], ["P", 0.7783, 0.1574, 0.2292], ["O", 0.785, 0.5718, 0.7876], ["O", 0.6938, 0.3973, 0.8171], ["P", 0.7515, 0.6498, 0.328], ["P", 0.1445, 0.5608, 0.5016], ["O", 0.6522, 0.857, 0.8815], ["O", 0.5788, 0.5371, 0.0806], ["O", 0.8113, 0.9659, 0.4687], ["O", 0.5428, 0.7476, 0.5815], ["O", 0.1959, 0.7494, 0.2292], ["O", 0.9644, 0.5895, 0.0935], ["O", 0.6664, 0.5032, 0.5167], ["P", 0.1421, 0.14, 0.0996], ["P", 0.6344, 0.832, 0.9993], ["O", 0.8407, 0.0818, 0.1425], ["O", 0.6696, 0.1694, 0.2005], ["Ca", 0.3466, 0.68, 0.2968], ["O", 0.4816, 0.4167, 0.1981], ["O", 0.1614, 0.3397, 0.61], ["O", 0.4826, 0.5591, 0.5558], ["P", 0.5709, 0.7721, 0.3312], ["P", 0.9273, 0.0674, 0.0599], ["O", 0.0061, 0.3289, 0.8865], ["Ca", 0.6953, 0.85, 0.5603], ["P", 0.1076, 0.5138, 0.3265], ["P", 0.4781, 0.6804, 0.5137], ["O", 0.1913, 0.1765, 0.2027], ["O", 0.7691, 0.3742, 0.0672], ["O", 0.1543, 0.4463, 0.2482], ["O", 0.8483, 0.2624, 0.2191], ["P", 0.2715, 0.3985, 0.6102], ["O", 0.9302, 0.1694, 0.9864], ["O", 0.477, 0.0971, 0.0237], ["P", 0.0813, 0.9671, 0.361], ["O", 0.2234, 0.2587, 0.3768], ["O", 0.1061, 0.5341, 0.7331], ["O", 0.5432, 0.9064, 0.0377], ["O", 0.093, 0.7422, 0.7448], ["Ca", 0.8894, 0.7598, 0.0207], ["O", 0.6136, 0.5447, 0.6994], ["O", 0.541, 0.3751, 0.608], ["O", 0.4808, 0.791, 0.8041], ["O", 0.1157, 0.231, 0.0237], ["O", 0.5017, 0.9819, 0.8599], ["O", 0.3698, 0.1528, 0.4689], ["O", 0.4097, 0.3047, 0.3412], ["P", 0.4743, 0.9936, 0.9774], ["O", 0.3285, 0.3482, 0.5111], ["O", 0.3565, 0.9403, 0.9895], ["O", 0.887, 0.4487, 0.2179], ["O", 0.0241, 0.8016, 0.1361], ["O", 0.9676, 0.3351, 0.0866], ["O", 0.9265, 0.9689, 0.0031]]}, "structure_after_r2scan": {"lattice_angstrom": [[13.021, 0.043, 0.137], [0.043, 11.701, 0.35], [0.137, 0.35, 12.487]], "sites_fractional": [["O", 0.4816, 0.8106, 0.2609], ["O", 0.0715, 0.2431, 0.7937], ["O", 0.3363, 0.0166, 0.1769], ["O", 0.7202, 0.3161, 0.4095], ["P", 0.6481, 0.6274, 0.0113], ["P", 0.8546, 0.3544, 0.163], ["P", 0.1461, 0.8327, 0.1485], ["P", 0.5663, 0.4637, 0.6199], ["O", 0.4279, 0.4563, 0.01], ["O", 0.9716, 0.9645, 0.3284], ["O", 0.1318, 0.0791, 0.3582], ["P", 0.3293, 0.2165, 0.4218], ["O", 0.9417, 0.5811, 0.6994], ["O", 0.3629, 0.6971, 0.4954], ["O", 0.0044, 0.5908, 0.3114], ["O", 0.9242, 0.123, 0.4518], ["P", 0.5672, 0.9156, 0.7927], ["O", 0.2319, 0.1065, 0.0185], ["O", 0.3222, 0.3567, 0.7147], ["P", 0.9233, 0.5714, 0.2195], ["O", 0.764, 0.6842, 0.4445], ["P", 0.4629, 0.511, 0.1033], ["O", 0.5923, 0.7487, 0.0181], ["P", 0.6711, 0.4967, 0.8215], ["O", 0.6108, 0.8728, 0.4015], ["O", 0.178, 0.6146, 0.4003], ["P", 0.0596, 0.5768, 0.7187], ["O", 0.3672, 0.487, 0.3527], ["O", 0.4122, 0.6074, 0.1559], ["O", 0.9675, 0.3363, 0.6302], ["O", 0.5436, 0.4113, 0.3924], ["O", 0.7865, 0.7112, 0.6711], ["O", 0.8845, 0.7092, 0.8462], ["P", 0.882, 0.0201, 0.411], ["O", 0.6246, 0.5962, 0.8927], ["O", 0.1309, 0.9381, 0.2259], ["O", 0.0896, 0.4548, 0.4443], ["O", 0.0475, 0.087, 0.0848], ["O", 0.0961, 0.6104, 0.5869], ["P", 0.131, 0.204, 0.3104], ["P", 0.9915, 0.315, 0.9829], ["P", 0.6614, 0.4199, 0.4187], ["O", 0.2238, 0.8958, 0.0589], ["O", 0.5327, 0.6701, 0.4096], ["O", 0.0391, 0.273, 0.3091], ["O", 0.2493, 0.4799, 0.5575], ["O", 0.8333, 0.6496, 0.2556], ["O", 0.7578, 0.6345, 0.0338], ["P", 0.4467, 0.4056, 0.3205], ["O", 0.6999, 0.5208, 0.335], ["P", 0.3023, 0.9951, 0.0707], ["P", 0.8459, 0.6487, 0.7547], ["O", 0.7447, 0.874, 0.0588], ["O", 0.6604, 0.7221, 0.2713], ["O", 0.7996, 0.0485, 0.3123], ["O", 0.1264, 0.869, 0.4254], ["O", 0.6192, 0.9499, 0.6901], ["P", 0.0559, 0.3196, 0.6984], ["P", 0.7818, 0.1287, 0.2133], ["O", 0.785, 0.5349, 0.7979], ["O", 0.6603, 0.3807, 0.8648], ["P", 0.7379, 0.6485, 0.3392], ["P", 0.1565, 0.5402, 0.5098], ["O", 0.6661, 0.8912, 0.877], ["O", 0.5865, 0.5467, 0.0896], ["O", 0.8337, 0.9244, 0.4746], ["O", 0.5337, 0.7478, 0.5934], ["O", 0.2014, 0.7388, 0.2072], ["O", 0.9593, 0.5988, 0.1105], ["O", 0.6573, 0.4798, 0.5283], ["P", 0.1429, 0.1659, 0.074], ["P", 0.6488, 0.8691, 0.9995], ["O", 0.8635, 0.0793, 0.1247], ["O", 0.68, 0.1404, 0.1714], ["Ca", 0.347, 0.6878, 0.3015], ["O", 0.4853, 0.4106, 0.2034], ["O", 0.1591, 0.2962, 0.613], ["O", 0.4792, 0.5441, 0.5725], ["P", 0.5651, 0.7862, 0.3369], ["P", 0.9367, 0.0785, 0.027], ["O", 0.9749, 0.4144, 0.9126], ["Ca", 0.6951, 0.8392, 0.5631], ["P", 0.1103, 0.5268, 0.3301], ["P", 0.4714, 0.6776, 0.5263], ["O", 0.1768, 0.1937, 0.1861], ["O", 0.7732, 0.3901, 0.092], ["O", 0.1585, 0.4756, 0.2397], ["O", 0.8402, 0.2443, 0.2387], ["P", 0.2677, 0.3472, 0.617], ["O", 0.932, 0.1991, 0.9626], ["O", 0.4842, 0.1581, 0.0083], ["P", 0.0894, 0.9512, 0.3443], ["O", 0.2249, 0.2593, 0.3636], ["O", 0.0972, 0.4512, 0.729], ["O", 0.5628, 0.9554, 0.034], ["O", 0.1053, 0.6568, 0.7866], ["Ca", 0.8986, 0.7705, 0.0076], ["O", 0.6136, 0.5323, 0.7122], ["O", 0.5375, 0.3457, 0.6407], ["O", 0.4907, 0.8271, 0.8164], ["O", 0.1105, 0.2728, 0.0039], ["O", 0.5258, 0.0352, 0.8477], ["O", 0.3409, 0.0951, 0.442], ["O", 0.4131, 0.2758, 0.3436], ["P", 0.4918, 0.0464, 0.9663], ["O", 0.3299, 0.294, 0.5211], ["O", 0.3805, 0.9791, 0.9768], ["O", 0.8896, 0.4439, 0.2477], ["O", 0.0477, 0.8153, 0.0959], ["O", 0.9635, 0.3291, 0.1063], ["O", 0.9304, 0.9803, 0.9622]]}, "run_times": ["r²SCAN and HSE06 on the channel's crystal in our DFT code (4 atoms): 11 s on 16 vCPUs (Intel Xeon).", "melt, quench and vibrations of the glass with PET-MAD, 6 runs (111 atoms): 1,485 to 1,646 s each on 4 vCPUs (Intel Xeon).", "r²SCAN relaxation of the glass in our DFT code, 6 runs (111 atoms): 611 to 1,165 s each on 16 vCPUs (Intel Xeon).", "levels of the glass in our DFT code, once with HSE06 and twice with dielectric-dependent PBE0, 6 runs (111 atoms): 354 to 525 s each on 16 vCPUs (Intel Xeon).", "melt and quench of the insulator on the channel with PET-MAD, 10 runs (288 atoms): 672 to 2,153 s each on 16 vCPUs (AMD EPYC, Intel Xeon).", "r²SCAN relaxation of the stack in our DFT code, 10 runs (378 atoms): 727 to 1,660 s each on 16 vCPUs (Intel Xeon)."]}